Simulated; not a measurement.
{"formula": "Hf(CN2)2", "space_group": "Pbcn", "property": "electric field gradients and quadrupole couplings", "method": {"name": "r²SCAN", "program": "dft", "known_error": "In our tests on 74 crystals, 83 quadrupole couplings of various elements lay typically 10% from the measured ones, and within 25% four times in five, though small ones can be far off."}, "notes": ["The gradients are for atoms at rest. Vzz is the tensor's principal value of largest size. A coupling is the size of eQVzz/h, for the isotope's tabulated quadrupole moment Q (Stone, IAEA, INDC(NDS)-0833, 2021). A site's number counts its element's sites in the structure's order.", "Spin–orbit coupling is left out, which can move the gradients at and beside Hf. In our tests it moved some heavy elements' by next to nothing, and Bi's in Bi₂Se₃ by over half.", "The remaining notes are on the crystal's structure and ground state.", "The gap in r²SCAN is typically 20 to 30% too narrow, by our tests."], "caution": "Some of these results are doubtful; see the notes after them.", "values": {"sites": {"Hf": {"Vzz_1e21_V_per_m2": 9.37, "asymmetry": 0.94, "isotope": "177Hf", "quadrupole_coupling_size_MHz": 764, "highest_NQR_line_MHz": 148}, "C": {"Vzz_1e21_V_per_m2": -3.84, "asymmetry": 0.16}, "N1": {"Vzz_1e21_V_per_m2": 3.05, "asymmetry": 0.25, "Vzz_axis": "towards a neighbouring C", "isotope": "14N", "quadrupole_coupling_size_MHz": 1.51, "highest_NQR_line_MHz": 1.22}, "N2": {"Vzz_1e21_V_per_m2": -0.47, "asymmetry": 0.39, "Vzz_axis": "at 77° to its shortest bond (to C)", "isotope": "14N", "quadrupole_coupling_size_MHz": 0.234, "highest_NQR_line_MHz": 0.198}}}, "structure": {"cell": {"a": 9.234, "b": 8.236, "c": 5.945}, "sites": [["Hf", "4c", 0, 0.1135, 0.25], ["C", "8d", 0.2353, 0.1449, 0.6118], ["N", "8d", 0.1208, 0.0744, 0.5607], ["N", "8d", 0.1546, 0.2872, 0.1579]], "relaxed_in": "r²SCAN", "starting_structure": "a calculated one from the Open Quantum Materials Database"}, "ground_state": {"method": "r²SCAN", "program": "dft", "energy_above_hull_meV_per_atom": 25, "magnetic_order": "none"}, "notes_on_the_results": {"notes": ["By Löwdin's projections, N1's p orbital along the axis of Vzz holds 1.31 electrons, and the two across it 1.45 each on average; N2's p orbital along the axis of Vzz holds 1.36 electrons, and the two across it 1.35 each on average. These counts move charge from anions to cations, so they compare only between sites with like neighbours, and to about 0.03 electron. In our tests an imbalance of under 0.2 electron followed the gradient poorly.", "Where the asymmetry is near 1, Vzz's sign and axis say little."]}, "run_times": {"this_property": ["r²SCAN single point with electric field gradients (28 atoms, 90 k-points): 11 s on 16 vCPUs (AMD EPYC).", "r²SCAN single point (28 atoms, 90 k-points): 15 s on 16 vCPUs (AMD EPYC).", "Together these used 6.9 vCPU-minutes."]}}